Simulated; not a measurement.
{"formula": "BiTiWO6", "space_group": "C2", "property": "band gap", "method": {"name": "HSE06, without phonons or spin–orbit coupling", "program": "dft", "known_error": "In our one test on a magnet of a 4d or 5d metal HSE06's gap was about 2 eV wider than the measured one, and in 44 magnetic insulators of 3d metals it missed by 0.7 eV on average."}, "notes": ["Those differ slightly, which adds to the error of any difference between the runs, and can by itself fail a check.", "The least direct gap is taken within one spin.", "Spin–orbit coupling, which is left out, may narrow or close this gap.", "In our tests on 266 insulators with bismuth, it took 0.45 eV off the gap in the median, and up to 1.7.", "HSE06 with spin–orbit coupling isn't set up here for magnets.", "An atomic sphere holds only a third to three quarters of a 4d or 5d ion's spin.", "Coordinates of k are in the reciprocal axes of the conventional cell.", "The remaining notes are on the crystal's structure and ground state.", "The ground state's two gaps alone don't show whether spin–orbit coupling has inverted the bands.", "The gap in r²SCAN+U may be too narrow, but a U on Mo or W can also open a gap in a crystal that is really a metal.", "The magnetic orders were compared without spin–orbit coupling, which is strong on W, and can change which is lowest.", "r²SCAN+U can choose the wrong magnetic order, or give one to a crystal that really has none.", "A U can give moments to a compound with one d electron that really has none, as it does the metal SrVO₃, and VO₂, whose ions really pair.", "With a U, an order of the d orbitals can distort a crystal far more than it really does."], "caution": "Some of these results are doubtful; see the notes after them.", "values": {"band_gap_eV": 0.86, "gap_type": "indirect", "valence_top_at": "zone-boundary point k = (0.5, 0.5, −0.5)", "conduction_bottom_at": "zone-boundary point k = (0.5, 0.5, 0)", "least_direct_gap_eV": 0.95, "least_direct_gap_at": "zone-boundary point k = (0.5, 0.5, 0)", "band_gap_with_spin_orbit_eV": null, "sizes_of_the_largest_moments_within_atomic_spheres_μB": {"W": 0.41}}, "structure": {"cell": {"a": 5.19, "b": 9.082, "c": 9.907, "beta": 90.34}, "sites": [["Bi", "4c", 0.001, 0, 0.2503], ["Ti", "2a", 0, 0.6535, 0], ["Ti", "2b", 0, 0.325, 0.5], ["W", "2a", 0, 0.3281, 0], ["W", "2b", 0, 0.6582, 0.5], ["O", "4c", 0.1311, 0.4942, 0.8889], ["O", "4c", 0.1316, 0.491, 0.3949], ["O", "4c", 0.1753, 0.1755, 0.3895], ["O", "4c", 0.1811, 0.8061, 0.395], ["O", "4c", 0.1865, 0.171, 0.8909], ["O", "4c", 0.1928, 0.8066, 0.896]], "relaxed_in": "r²SCAN+U (U = 1.4 eV on Ti and 3 eV on W)", "starting_structure": "a calculated one from the Alexandria database"}, "ground_state": {"method": "r²SCAN+U", "program": "dft", "energy_above_hull_meV_per_atom": 59, "band_gap_eV": 0.96, "band_gap_with_spin_orbit_eV": 0.71, "magnetic_order": "ferromagnetic"}, "notes_on_the_results": {"notes": ["Both edges belong to the majority spin.", "HSE06 can hold up moments and open a false gap in a compound of a 4d or 5d metal that is really a metal, as many ruthenates and molybdates are.", "The remaining notes are on the crystal's structure and ground state.", "The crystal's relaxation began in space group P-31c with 18 atoms in the primitive cell, and didn't keep that symmetry."]}, "run_times": {"this_property": ["HSE06 single point with band energies (18 atoms, 32 k-points, bands at 2 k-points, spin-polarised): 1.7 min on 16 vCPUs (AMD EPYC).", "PBEsol+U single point, 2 runs (18 atoms, 12 k-points, spin-polarised): 12 to 13 s each on 4 vCPUs (AMD EPYC).", "PBEsol+U search for the lowest filling of the orbitals (18 atoms, 12 k-points, spin-polarised, light settings): 89 s on 4 vCPUs (AMD EPYC).", "HSE06 single point with band energies (18 atoms, 32 k-points, bands at 2 k-points, spin-polarised): 3.5 min on 16 vCPUs (AMD EPYC).", "Together these used 90 vCPU-minutes."]}}